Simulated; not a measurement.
{"formula": "C13H11F6N4P", "space_group": "P2_1/m", "property": "spin–orbit splittings at the band edges", "method": {"name": "r²SCAN with spin–orbit coupling", "program": "dft", "known_error": "In our tests on 11 semiconductors with no atom heavier than tellurium, r²SCAN's split-off energies were typically 5% under the measured ones (in Carrier and Wei, arXiv:cond-mat/0403409), while its gaps are usually too narrow, and its spin splittings have had only one test against measurement (Sakano et al., arXiv:1205.3005)."}, "notes": ["The bands, and so the gap, were made self-consistent with spin–orbit coupling, with no atom moved.", "The crystal has an inversion, which with time reversal keeps every level twofold, so no band's spins are split.", "Coordinates of k are in the reciprocal axes of the conventional cell.", "The remaining notes are on the crystal's structure and ground state.", "In a crystal of molecules, the gap in r²SCAN+rVV10 was typically 35 to 45% narrower than by G₀W₀ in our tests."], "structure": {"cell": {"a": 6.145, "b": 16.186, "c": 6.897, "beta": 103.63}, "sites": [["C", "2e", 0.078, 0.25, 0.2594], ["C", "4f", 0.0303, 0.099, 0.2824], ["C", "4f", 0.0953, 0.0327, 0.7523], ["C", "4f", 0.1084, 0.5613, 0.2205], ["C", "4f", 0.1928, 0.7082, 0.601], ["C", "4f", 0.2428, 0.0778, 0.2633], ["C", "4f", 0.2804, 0.5049, 0.2294], ["H", "2e", 0.2084, 0.25, 0.1787], ["H", "4f", 0.1305, 0.6263, 0.1932], ["H", "4f", 0.2317, 0.0755, 0.7555], ["H", "4f", 0.2912, 0.6642, 0.5425], ["H", "4f", 0.3736, 0.1231, 0.2727], ["H", "4f", 0.4425, 0.5243, 0.2103], ["P", "2e", 0.4545, 0.25, 0.8167], ["N", "4f", 0.0232, 0.6833, 0.6882], ["N", "4f", 0.1364, 0.5467, 0.7227], ["F", "2e", 0.1847, 0.25, 0.7737], ["F", "2e", 0.7248, 0.25, 0.8599], ["F", "4f", 0.4435, 0.1794, 0.6475], ["F", "4f", 0.4658, 0.1791, 0.9839]], "relaxed_in": "r²SCAN+rVV10", "starting_structure": "a measured one from the Crystallography Open Database"}, "values": {"r²SCAN_gap_without_the_coupling_eV": 3.61, "r²SCAN_gap_with_the_coupling_eV": 3.61, "valence_top_at": "Γ", "conduction_bottom_at": "near k = (0.4, 0.15, −0.56)", "valence_spin_splitting_meV": 0, "valence_spin_splitting_coefficient_α_eV_Å": 0, "conduction_spin_splitting_meV": 0, "conduction_spin_splitting_coefficient_α_eV_Å": 0}, "ground_state": {"method": "r²SCAN+rVV10", "program": "dft", "energy_above_hull_meV_per_atom": 213, "magnetic_order": "none"}, "notes_on_the_results": {"notes": ["Without the coupling, neither edge is a threefold level that lies clear of the other bands, so no split-off energy is given.", "The remaining notes are on the crystal's structure and ground state.", "Its volume ends 6% smaller than in the measured structure from which it began. The calculation leaves out thermal and zero-point expansion."]}, "run_times": {"this_property": ["r²SCAN single point, 2 runs (70 atoms): 16 s (16 k-points) and 36 s (60 k-points) on 16 vCPUs (Intel Xeon).", "r²SCAN single point with band energies, 2 runs (70 atoms, 16 k-points): 14 s (bands at 31 k-points) and 34 s (bands at 49 k-points) on 16 vCPUs.", "r²SCAN+SOC single point with band energies (70 atoms, 16 k-points, with a search for the band edges over many further k-points): 47 s on 16 vCPUs (Intel Xeon).", "Together these used 39 vCPU-minutes."]}}